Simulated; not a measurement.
{"formula": "Zr5Ga2Sb", "space_group": "I4/mcm", "property": "relaxed structure and formation energy", "method": {"name": "r²SCAN", "program": "dft", "known_error": "On alloys and other crystals with few anions or none in our tests, it missed measured formation enthalpies by 0.05 eV per atom and volumes by 1.5% on average. Its competing phases and elements may have used any of our builds. Put on one zero, their energies agreed within 0.13 meV per atom in nine of ten, but about one magnetic run in fifty ended in another state."}, "notes": ["A learned potential took the relaxation's first steps, and DFT finished it. No distortion of lower symmetry was looked for, except any that an order of spins or orbitals brings, so the crystal may be unstable against one.", "The values with spin–orbit coupling rest on a further run, with no atom moved. All the others leave it out.", "The hull is built from a list of measured and predicted phases of these elements, in the same method. Most of those were relaxed by a learned potential and then loosely by DFT, which in a few left the potential's cell as it was.", "In our tests the cohesive energies of 22 transition metals missed by 0.4 eV per atom on average, and a compound carries its elements' errors in proportion.", "The states at the Fermi level are averaged over about 0.1 eV.", "A label such as Zr1 counts that element's sites, in the structure's order.", "The formation energy is relative to ω-Zr (lower in r²SCAN than its usual form), α-Ga and rhombohedral Sb.", "Our list of phases has no other structure of this formula, so none was compared."], "values": {"formation_energy_eV_per_atom": -0.673, "energy_above_hull_meV_per_atom": 25, "cohesive_energy_eV_per_atom": 5.26, "band_gap_eV": 0.0, "states_at_fermi_level_per_eV_per_atom": 0.95, "unenhanced_sommerfeld_coefficient_mJ_per_K2_per_mol_of_atoms": 2.24, "density_g_per_cm3": 7.14, "volume_Å3_per_atom": 20.85, "magnetic_order": "none", "formation_energy_with_spin_orbit_eV_per_atom": -0.674, "band_gap_with_spin_orbit_eV": 0.0, "states_at_fermi_level_with_spin_orbit_per_eV_per_atom": 0.95, "dimensions_of_bonding": 3, "is_polar": false, "nearest_neighbours_Å": {"Ga–Ga": 2.77, "Zr–Ga": 2.82, "Zr–Sb": 3.02}, "neighbours": {"Zr1": "4 Ga at 2.83 Å, 2 Sb at 3.16 Å and 8 Zr at 3.31 Å", "Zr2": "3 Ga (1 at 2.82 and 2 at 2.86 Å), 2 Sb at 3.02 Å and 6 Zr at 3.16 to 3.47 Å", "Ga": "1 Ga at 2.77 Å and 8 Zr (2 at 2.82, 2 at 2.83 and 4 at 2.86 Å)", "Sb": "10 Zr (8 at 3.02 and 2 at 3.16 Å)"}, "lowest_mixture_of_other_formulas": [{"formula": "Zr6GaSb2", "space_group": "P-62m", "share_of_atoms": 0.562, "formation_energy_eV_per_atom": -0.737, "structure_is_from": "Alexandria"}, {"formula": "Zr3Ga2", "space_group": "P4/mbm", "share_of_atoms": 0.312, "formation_energy_eV_per_atom": -0.619, "structure_is_from": "the Materials Project"}, {"formula": "ZrGa", "space_group": "I4_1/amd", "share_of_atoms": 0.125, "formation_energy_eV_per_atom": -0.724, "structure_is_from": "the Materials Project"}], "energy_above_that_mixture_meV_per_atom": 25}, "structure": {"cell": {"a": 7.268, "c": 12.63}, "sites": [["Zr", "4c", 0, 0, 0], ["Zr", "16l", 0.1604, 0.6604, 0.1485], ["Ga", "8h", 0.3653, 0.8653, 0], ["Sb", "4a", 0, 0, 0.25]], "relaxed_in": "r²SCAN", "before_relaxation": {"source": "a calculated one from the Alexandria database", "space_group": "I4/mcm", "cell": {"a": 7.299, "c": 12.623}, "sites": [["Zr", "4c", 0, 0, 0], ["Zr", "16l", 0.1597, 0.6597, 0.1495], ["Ga", "8h", 0.3645, 0.8645, 0], ["Sb", "4a", 0, 0, 0.25]]}}, "notes_on_the_results": {"notes": ["The relaxed crystal is itself among the listed phases, one from Alexandria.", "No lower state came from starting with parallel or opposed spins."]}, "run_times": {"relaxation_and_ground_state": ["The learned potential PET-MAD, first guess at the structure, which DFT may not use (16 atoms): 40 s on 4 vCPUs (AMD EPYC).", "r²SCAN single point, 9 runs (16 atoms): from 13 s (5×5×5 k-mesh, light settings) to 36 s (5×5×5 k-mesh, spin-polarised, light settings) on 4 vCPUs (AMD EPYC), summing to 3.9 min.", "r²SCAN single point, 10 runs (spin-polarised, light settings): from 17 s to 38 s (both of those: 16 atoms, 5×5×5 k-mesh) on 16 vCPUs, summing to 4.2 min.", "r²SCAN relaxation (16 atoms, 5×5×5 k-mesh, 7 steps): 12 s on 16 vCPUs (AMD EPYC).", "r²SCAN single point with band energies (16 atoms, 128 k-points, bands at 94 k-points): 17 s on 16 vCPUs (AMD EPYC).", "r²SCAN single point with density of states (16 atoms, 75 k-points, 600-point k-mesh for the density of states): 10 s on 16 vCPUs (AMD EPYC).", "r²SCAN+SOC single point with density of states (16 atoms, 75 k-points, 600-point k-mesh for the density of states): 30 s on 16 vCPUs (AMD EPYC).", "Together these used 1.7 vCPU-hours."]}}